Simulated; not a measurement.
{"formula": "FeZrF6", "space_group": "P-1", "property": "electric field gradients and quadrupole couplings", "method": {"name": "r²SCAN+U (U = 2.5 eV on Fe)", "program": "dft", "known_error": "In our tests on 74 crystals, none a known magnet or with a U, 83 quadrupole couplings lay typically 10% from the measured ones, but small ones can be far off, and in four salts with nearly degenerate d orbitals Fe's Mössbauer splittings were mostly 1.6 to 3 times too large."}, "notes": ["The gradients are for atoms at rest. Vzz is the tensor's principal value of largest size. A coupling is the size of eQVzz/h, for the isotope's tabulated quadrupole moment Q (Stone, IAEA, INDC(NDS)-0833, 2021). A site's number counts its element's sites in the structure's order.", "The gradients are those of the magnetic state, whose order, uneven filling of the orbitals or slight distortion can give a site a gradient or an asymmetry that the structure's symmetry forbids. Where it makes a site's atoms differ, the largest is given. An NQR line leaves out the hyperfine field of that order, which would split it.", "The remaining notes are on the crystal's structure and ground state.", "In our tests on five chlorides and bromides, the gap in r²SCAN with a U was up to 1.5 eV too narrow. We have tested no fluoride, whose gap may be several eV too narrow.", "r²SCAN+U can choose the wrong magnetic order, or give one to a crystal that really has none.", "With a U, an order of the d orbitals can distort a crystal far more than it really does."], "caution": "The crystal's structure or ground state is in some doubt; see the notes after the results.", "values": {"sites": {"Fe": {"Vzz_1e21_V_per_m2": 19.8, "asymmetry": 0.04}, "Zr": {"Vzz_1e21_V_per_m2": 2.96, "asymmetry": 0.2, "Vzz_axis": "towards a neighbouring F", "isotope": "91Zr", "quadrupole_coupling_size_MHz": 12.6, "highest_NQR_line_MHz": 3.75}, "F1": {"Vzz_1e21_V_per_m2": 6.8, "asymmetry": 0.1}, "F2": {"Vzz_1e21_V_per_m2": 5.98, "asymmetry": 0.19}, "F3": {"Vzz_1e21_V_per_m2": 6.02, "asymmetry": 0.18}}}, "structure": {"cell": {"a": 5.451, "b": 5.504, "c": 5.688, "alpha": 90.54, "beta": 118.14, "gamma": 119.57}, "sites": [["Fe", "1a", 0, 0, 0], ["Zr", "1g", 0, 0.5, 0.5], ["F", "2i", 0.0838, 0.8358, 0.7475], ["F", "2i", 0.0942, 0.7474, 0.2575], ["F", "2i", 0.4906, 0.6542, 0.7452]], "relaxed_in": "r²SCAN+U (U = 2.5 eV on Fe)", "starting_structure": "a calculated one from the Materials Project"}, "ground_state": {"method": "r²SCAN+U", "program": "dft", "energy_above_hull_meV_per_atom": 20, "magnetic_order": "antiferromagnetic"}, "notes_on_the_results": {"notes": ["The remaining notes are on the crystal's structure and ground state.", "The crystal's relaxation began in space group R-3 with 8 atoms in the primitive cell, and didn't keep that symmetry.", "The electrons with a U may settle in several states, and this is the lowest that a search found in this cell."]}, "run_times": {"this_property": ["r²SCAN+U single point with electric field gradients (16 atoms, 196 k-points, spin-polarised): 20 s on 16 vCPUs (AMD EPYC)."]}}